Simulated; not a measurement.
{"material": "amorphous SiO₂/largely crystalline HfO₂ with an oxide layer of 50% Sn and 50% Zr", "family": "dipole layers between amorphous silica and largely crystalline hafnia", "design": {"dopant": "Zr", "codopant": "Sn", "share": 50}, "added_cations_1e14_per_cm2": {"Sn": 3.63, "Zr": 3.63}, "method": "Learned potentials made this structure. NEP89 quenched the two films, and PET-MAD relaxed them, and then, with every mass set to 25 u, melted the middle of the stack at 5000 K, held it at 3200 K for 4.5 ps, cooled it to 1400 K in 9 ps and then to 100 K, and relaxed it. r²SCAN at 500 eV (PAW, Γ point, dipole correction) then relaxed it for up to 12 steps, towards 0.12 eV/Å. Atoms tagged 0 stayed where the potentials put them, and those tagged 2 moved as one body. The undoped stacks' and crystalline oxides' values were calculated beforehand in the DFT code, with the same PAW files. A threshold shift is the vacuum step of a blank, which is the same stack with a layer of HfO₂, less this stack's.", "check_against_measurements": "This method missed its check: for six elements, differences between mean shifts were 0.32 V off, where 0.25 was allowed and predicting no change gives 0.44. That supports a large change's direction, and not its size. The other quantities are unchecked. No measured shift was compared for Sn. No measured shift was compared for Zr.", "limits": "There is no silicon channel, gate metal or fixed charge, and the layer was put at the interface by hand. The potentials have no explicit long-range electrostatics. PET-MAD's energies favour large dipoles more than r²SCAN's do, so it probably exaggerates differences between layers. The slab's free faces can set its gap. The melt's height is fixed by an assumed volume for each oxide, which the added thickness mostly repeats.", "note": "This is one small glass. Its step scatters from glass to glass by 0.6 to 1.2 V, depending on the layer, so only the mean of many is a prediction. A state's shares are as the DFT code divides it among the atoms, and another division would give other shares.", "zero_of_the_shifts": "The blank only adds HfO₂ to HfO₂, which should shift nothing, yet its vacuum step lies 0.26 ± 0.05 V from that of the stack with no layer, for an unknown cause. So the zero of these shifts is unsure by about that much, and those from the blank were mostly more negative than the measured ones. This layer's mean shift is negative from the blank and positive from the stack with no layer, so the calculation doesn't show which way it moves a threshold.", "threshold_shift_of_all_cells_V": {"mean": -0.092, "standard_error": 0.066, "cells": 121, "mean_from_the_stack_with_no_layer": 0.193}, "r2SCAN": {"vacuum_step_hafnia_less_silica_eV": -1.593, "slab_gap_eV": 3.582, "highest_filled_state_shares": {"Si": 0.0, "O": 0.95, "Hf": 0.03, "Zr": 0.01, "Sn": 0.01}, "lowest_empty_state_shares": {"Si": 0.02, "O": 0.54, "Hf": 0.08, "Zr": 0.08, "Sn": 0.28}, "threshold_shift_V": -0.24, "largest_force_left_eV_per_angstrom": 0.109, "dopants": {"Sn": {"effective_coordination_number": 5.1, "oxygen_bond_angstrom": 2.029, "share_of_its_oxygens_on_Si": 0.21, "share_of_its_oxygens_on_Hf": 0.68}, "Zr": {"effective_coordination_number": 5.14, "oxygen_bond_angstrom": 2.105, "share_of_its_oxygens_on_Si": 0.14, "share_of_its_oxygens_on_Hf": 0.77}}, "Si_O_Si_bridges": 43, "oxygens_on_one_Si": 10, "O_O_bonds": 0}, "structure_from_the_learned_potentials": {"cell_angstrom": [10.5, 10.5, 30.0], "elements": "Si O O O O Si O Si O O O O O O O O Si O O O O Si Si O Si Si Si Si O O O O O O O O O Si O O O Si Si O O O Si O Si Si Si Si O O Si O O O O O O O Si Si O O Si Si O Si O O Hf O O O Hf O O Hf O Hf Hf Hf O O O Hf Hf Hf O O O O O O O O O O O Hf O Hf Hf O O O Hf Hf O Hf O Hf O O O O O Hf Hf O O O O O Hf O O O O Hf Hf O Hf O O O O O O O Hf Hf Zr O O O O Zr O O Sn O O O O Sn O Zr Sn O O O O O Sn Zr", "tags": "111110011001101000000000011101110111111111001001100110110110101100000001212111111121211212121212122122221121111111212222212221112212211122221222111111111111111111111111", "positions_angstrom": [[1.566, 9.384, 11.494], [6.08, 4.081, 12.003], [8.226, 9.181, 13.118], [1.784, 7.928, 10.89], [4.201, 0.221, 10.684], [8.188, 0.898, 7.134], [1.486, 5.811, 5.485], [4.064, 0.117, 12.286], [10.353, 6.192, 11.182], [5.612, 6.841, 7.481], [10.018, 4.666, 8.744], [9.464, 3.611, 11.504], [4.576, 2.797, 15.146], [2.063, 1.444, 8.105], [8.851, 9.084, 10.559], [3.98, 1.221, 6.156], [5.26, 0.381, 6.727], [0.76, 6.857, 7.8], [5.217, 0.581, 8.328], [10.128, 4.132, 6.238], [8.543, 2.496, 7.46], [6.962, 6.324, 8.28], [1.515, 7.2, 6.394], [6.756, 0.891, 6.322], [4.861, 9.972, 9.436], [1.455, 6.413, 11.274], [9.969, 2.06, 11.451], [9.3, 5.216, 14.984], [9.312, 0.175, 6.16], [3.798, 1.599, 12.87], [7.978, 5.826, 11.778], [2.031, 6.091, 12.739], [3.102, 7.544, 6.608], [0.179, 9.559, 12.292], [5.302, 9.91, 12.973], [2.768, 9.662, 12.56], [6.26, 9.377, 10.032], [0.881, 1.702, 14.321], [1.676, 10.36, 10.23], [0.03, 1.703, 9.92], [6.476, 5.523, 9.61], [5.095, 5.025, 12.954], [1.259, 4.335, 6.198], [4.125, 8.691, 8.743], [1.871, 5.544, 9.962], [7.865, 5.227, 7.414], [2.407, 1.551, 6.475], [8.929, 6.594, 15.723], [9.432, 5.172, 12.0], [0.943, 5.465, 8.621], [9.067, 4.085, 7.493], [7.731, 9.157, 9.419], [6.374, 8.498, 15.62], [0.387, 9.993, 8.024], [9.114, 9.827, 11.962], [0.954, 7.651, 15.106], [1.448, 0.438, 5.779], [8.824, 0.933, 11.752], [8.077, 4.248, 14.669], [7.754, 7.709, 8.713], [0.458, 1.892, 12.743], [8.077, 10.421, 8.479], [6.533, 5.461, 11.204], [3.543, 2.807, 13.88], [0.643, 8.482, 5.841], [5.111, 9.277, 6.402], [0.287, 9.986, 6.401], [4.492, 8.036, 7.286], [2.027, 2.975, 5.741], [0.948, 0.635, 9.025], [1.867, 4.512, 7.701], [1.616, 0.32, 14.59], [8.406, 9.683, 22.977], [8.43, 6.124, 20.79], [4.525, 9.676, 24.463], [3.786, 2.694, 20.793], [9.899, 0.773, 20.259], [3.831, 0.411, 18.53], [9.422, 1.545, 18.354], [1.942, 6.041, 19.106], [5.529, 7.534, 17.807], [2.42, 9.225, 15.402], [0.572, 0.922, 24.074], [4.476, 7.945, 20.355], [7.291, 0.934, 22.693], [0.247, 9.218, 19.497], [2.935, 7.936, 19.034], [5.823, 0.929, 24.087], [6.516, 3.573, 15.696], [3.163, 6.167, 22.982], [5.608, 9.432, 19.707], [1.716, 9.669, 24.501], [6.437, 4.193, 19.571], [4.526, 6.171, 24.464], [0.78, 4.183, 19.09], [1.718, 6.167, 24.501], [1.273, 0.987, 19.884], [6.971, 6.183, 24.515], [1.721, 2.668, 24.5], [6.384, 5.307, 16.852], [4.576, 4.427, 22.499], [0.574, 7.92, 24.078], [4.572, 0.924, 22.502], [0.573, 4.42, 24.077], [3.602, 3.408, 17.072], [2.027, 2.893, 14.459], [4.529, 2.679, 24.456], [8.105, 2.822, 16.753], [7.326, 2.568, 18.721], [9.525, 7.911, 20.309], [3.512, 7.363, 15.016], [4.626, 0.85, 20.374], [8.713, 4.437, 18.597], [9.755, 4.583, 20.346], [9.818, 0.934, 22.49], [6.398, 1.523, 20.086], [9.823, 7.928, 22.494], [4.576, 7.919, 22.505], [9.776, 9.683, 24.448], [5.822, 4.429, 24.089], [8.409, 6.183, 22.982], [1.838, 2.599, 17.235], [7.294, 7.931, 22.697], [6.972, 2.68, 24.509], [6.968, 9.68, 24.506], [7.224, 1.09, 14.887], [4.654, 4.515, 20.4], [7.029, 0.436, 17.618], [2.045, 0.919, 22.686], [9.777, 6.177, 24.456], [8.952, 2.661, 20.721], [8.407, 2.684, 22.978], [3.162, 9.67, 22.984], [8.658, 9.695, 20.871], [10.074, 7.881, 16.742], [3.544, 4.665, 18.698], [9.82, 4.431, 22.493], [2.049, 7.918, 22.692], [7.293, 4.436, 22.698], [2.045, 4.419, 22.687], [0.463, 6.374, 20.432], [9.779, 2.679, 24.45], [5.824, 7.927, 24.091], [3.161, 2.671, 22.979], [10.496, 3.27, 17.376], [3.706, 4.233, 13.117], [5.581, 2.847, 17.48], [4.128, 9.842, 16.14], [3.316, 6.093, 20.872], [7.124, 6.053, 18.709], [1.43, 9.384, 17.095], [0.127, 4.65, 15.822], [8.614, 0.862, 16.369], [8.67, 7.47, 18.481], [5.316, 6.323, 11.962], [3.24, 5.048, 16.047], [5.788, 6.428, 20.204], [2.088, 9.871, 18.951], [3.309, 9.705, 20.905], [1.912, 5.945, 14.737], [6.762, 9.801, 14.214], [9.204, 9.547, 16.139], [10.012, 5.382, 13.517], [0.912, 6.641, 17.611], [5.637, 5.329, 14.453], [10.23, 1.91, 15.478], [5.248, 6.79, 15.896], [5.491, 9.673, 17.607]]}, "structure_after_r2SCAN": {"cell_angstrom": [10.5, 10.5, 30.0], "elements": "Si O O O O Si O Si O O O O O O O O Si O O O O Si Si O Si Si Si Si O O O O O O O O O Si O O O Si Si O O O Si O Si Si Si Si O O Si O O O O O O O Si Si O O Si Si O Si O O Hf O O O Hf O O Hf O Hf Hf Hf O O O Hf Hf Hf O O O O O O O O O O O Hf O Hf Hf O O O Hf Hf O Hf O Hf O O O O O Hf Hf O O O O O Hf O O O O Hf Hf O Hf O O O O O O O Hf Hf Zr O O O O Zr O O Sn O O O O Sn O Zr Sn O O O O O Sn Zr", "tags": "111110011001101000000000011101110111111111001001100110110110101100000001212111111121211212121212122122221121111111212222212221112212211122221222111111111111111111111111", "positions_angstrom": [[1.446, 9.356, 11.487], [5.93, 4.046, 11.943], [8.112, 9.137, 13.061], [1.573, 7.905, 10.855], [4.14, 0.168, 10.673], [8.188, 0.898, 7.134], [1.486, 5.811, 5.485], [3.947, 0.024, 12.264], [10.221, 6.115, 11.155], [5.612, 6.841, 7.481], [10.018, 4.666, 8.744], [9.271, 3.574, 11.417], [4.335, 2.766, 15.004], [2.063, 1.444, 8.105], [8.852, 9.044, 10.536], [3.98, 1.221, 6.156], [5.26, 0.381, 6.727], [0.76, 6.857, 7.8], [5.217, 0.581, 8.328], [10.128, 4.132, 6.238], [8.543, 2.496, 7.46], [6.962, 6.324, 8.28], [1.515, 7.2, 6.394], [6.756, 0.891, 6.322], [4.861, 9.972, 9.436], [1.311, 6.387, 11.27], [9.825, 2.037, 11.372], [9.029, 5.15, 14.91], [9.312, 0.175, 6.16], [3.558, 1.485, 12.818], [7.828, 5.806, 11.818], [1.869, 6.076, 12.742], [3.102, 7.544, 6.608], [0.084, 9.584, 12.312], [5.194, 9.853, 12.953], [2.672, 9.537, 12.546], [6.262, 9.391, 10.037], [0.652, 1.684, 14.257], [1.625, 10.37, 10.261], [-0.032, 1.688, 9.876], [6.462, 5.501, 9.587], [4.851, 4.963, 12.813], [1.259, 4.335, 6.198], [4.125, 8.691, 8.743], [1.82, 5.531, 9.988], [7.865, 5.227, 7.414], [2.407, 1.551, 6.475], [8.67, 6.55, 15.604], [9.275, 5.116, 11.96], [0.943, 5.465, 8.621], [9.067, 4.085, 7.493], [7.725, 9.155, 9.41], [6.08, 8.382, 15.54], [0.387, 9.993, 8.024], [9.024, 9.807, 11.938], [0.64, 7.642, 15.016], [1.448, 0.438, 5.779], [8.698, 0.895, 11.674], [7.795, 4.215, 14.555], [7.754, 7.709, 8.713], [0.292, 1.912, 12.677], [8.077, 10.421, 8.479], [6.408, 5.432, 11.177], [3.306, 2.754, 13.743], [0.643, 8.482, 5.841], [5.111, 9.277, 6.402], [0.287, 9.986, 6.401], [4.492, 8.036, 7.286], [2.027, 2.975, 5.741], [0.948, 0.635, 9.025], [1.867, 4.512, 7.701], [1.398, 0.308, 14.509], [8.018, 9.556, 22.86], [8.053, 6.014, 20.672], [4.137, 9.549, 24.347], [3.387, 2.582, 20.683], [9.512, 0.654, 20.154], [3.468, 0.312, 18.431], [9.106, 1.439, 18.236], [1.582, 5.919, 18.991], [5.176, 7.447, 17.72], [2.136, 9.182, 15.306], [0.183, 0.794, 23.957], [4.1, 7.83, 20.236], [6.902, 0.807, 22.577], [-0.15, 9.095, 19.299], [2.553, 7.824, 18.928], [5.434, 0.802, 23.971], [6.24, 3.517, 15.577], [2.775, 6.04, 22.866], [5.233, 9.328, 19.619], [1.328, 9.542, 24.385], [6.058, 4.087, 19.465], [4.137, 6.044, 24.348], [0.43, 4.069, 19.013], [1.329, 6.039, 24.385], [0.89, 0.844, 19.811], [6.582, 6.056, 24.399], [1.332, 2.541, 24.384], [6.099, 5.244, 16.742], [4.187, 4.3, 22.383], [0.185, 7.793, 23.962], [4.183, 0.797, 22.385], [0.184, 4.292, 23.961], [3.283, 3.315, 16.925], [1.819, 2.867, 14.406], [4.14, 2.552, 24.34], [7.805, 2.766, 16.654], [6.948, 2.472, 18.612], [9.166, 7.793, 20.186], [3.191, 7.314, 15.007], [4.238, 0.749, 20.272], [8.351, 4.34, 18.511], [9.387, 4.471, 20.238], [9.43, 0.806, 22.374], [6.001, 1.431, 19.966], [9.434, 7.801, 22.378], [4.187, 7.792, 22.388], [9.387, 9.556, 24.332], [5.434, 4.302, 23.973], [8.02, 6.056, 22.866], [1.528, 2.51, 17.152], [6.905, 7.804, 22.58], [6.583, 2.553, 24.393], [6.58, 9.553, 24.39], [6.997, 1.018, 14.783], [4.271, 4.398, 20.281], [6.705, 0.375, 17.518], [1.656, 0.792, 22.569], [9.388, 6.05, 24.339], [8.568, 2.539, 20.6], [8.018, 2.556, 22.862], [2.773, 9.543, 22.868], [8.298, 9.57, 20.756], [9.771, 7.847, 16.663], [3.184, 4.54, 18.572], [9.432, 4.304, 22.377], [1.66, 7.791, 22.576], [6.905, 4.309, 22.582], [1.656, 4.292, 22.571], [0.091, 6.271, 20.298], [9.39, 2.552, 24.334], [5.436, 7.799, 23.975], [2.773, 2.544, 22.863], [10.182, 3.163, 17.294], [3.493, 4.108, 12.875], [5.265, 2.78, 17.345], [3.832, 9.779, 16.067], [2.931, 5.969, 20.752], [6.777, 5.944, 18.635], [1.096, 9.332, 16.979], [-0.198, 4.561, 15.794], [8.326, 0.814, 16.296], [8.321, 7.351, 18.363], [5.126, 6.269, 11.845], [2.928, 4.974, 15.942], [5.404, 6.312, 20.104], [1.728, 9.768, 18.85], [2.912, 9.582, 20.788], [1.573, 5.916, 14.713], [6.649, 9.679, 14.192], [8.83, 9.475, 16.006], [9.853, 5.279, 13.49], [0.596, 6.542, 17.47], [5.316, 5.29, 14.338], [9.968, 1.846, 15.384], [4.933, 6.709, 15.81], [5.18, 9.586, 17.52]]}, "run_times": ["melt and quench of 2 cells with the learned potential PET-MAD, 64 runs (168 atoms): 2,034 to 7,077 s each on 4 vCPUs (AMD EPYC, Intel Xeon).", "r²SCAN relaxation, 127 runs (168 atoms): 129 to 1,223 s each on 16 vCPUs (AMD EPYC, Intel Xeon).", "HSE06 single point, 4 runs (168 atoms): 592 to 696 s each on 16 vCPUs (AMD EPYC, Intel Xeon)."]}